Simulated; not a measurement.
{"formula": "Sc8Ga2Si", "space_group": "C2/m", "property": "plasma frequency and Fermi velocity", "method": {"name": "r²SCAN", "program": "The DFT code and BoltzTraP2 26.3.1", "known_error": "In our tests on 28 metals, its plasma frequencies missed the measured ones by 13% in the median and were mostly too high, most of all in the magnets Fe and FeSn, at 1.7 and 2.6 times the measured."}, "notes": ["BoltzTraP2 interpolated the bands from 684 irreducible k-points. The sums over the Fermi surface are at 300 K, without spin–orbit coupling. The plasma frequency is Drude's, unscreened. All electrons are taken to have one mean free path λ, which isn't calculated. Correlations that make electrons heavier are left out.", "These are the figures of the magnetic order that is given, and can change much with that order."], "caution": "The crystal's structure or ground state is in some doubt; see the notes after the results.", "structure": {"cell": {"a": 17.555, "b": 4.61, "c": 6.091, "beta": 106.28}, "sites": [["Sc", "4i", 0.0912, 0, 0.4586], ["Sc", "4i", 0.1563, 0, 0.9896], ["Sc", "4i", 0.283, 0, 0.6771], ["Sc", "4i", 0.4751, 0, 0.2212], ["Ga", "4i", 0.3212, 0, 0.2554], ["Si", "2a", 0, 0, 0]], "relaxed_in": "r²SCAN", "starting_structure": "a calculated one from the Alexandria database"}, "values": {"plasma_frequency_eV": 1.61, "rms_fermi_velocity_1e5_m_per_s": 1.86, "resistivity_times_mean_free_path_1e-16_ohm_m2": 38.6, "lowest_plasma_frequency_eV": 1.43, "highest_plasma_frequency_eV": 1.78, "resistivity_times_mean_free_path_along_best_axis_1e-16_ohm_m2": 32.7, "resistivity_times_mean_free_path_along_worst_axis_1e-16_ohm_m2": 45.5, "spin_polarisation_of_current_percent": -13}, "ground_state": {"method": "r²SCAN", "program": "dft", "energy_above_hull_meV_per_atom": 88, "magnetic_order": "ferromagnetic", "kind_of_order_is_decided_in_this_method": false}, "notes_on_the_results": {"notes": ["The plasma frequency is 1.78 eV along b, 1.61 at 28° from [101] and 1.43 at 25° from [10−1], with a root mean square of 1.61.", "The resistivity times λ is 32.7 × 10⁻¹⁶ Ω m² along b, 39.7 at 31° from the normal to the ab plane and 45.5 at 14° from [10−1], with a harmonic mean of 38.6.", "The mean plasma frequency is 1.06 eV for the majority spin and 1.22 eV for the minority spin, which add in squares. In these sums the two spins have 0.35 and 0.27 states per eV and atom, with root-mean-square velocities of 1.62 and 2.14 × 10⁵ m/s. With one relaxation time, the current's spin polarisation is 13%, in favour of the minority spin.", "The remaining notes are on the crystal's structure and ground state.", "The magnetic order is undecided, since the lowest states are too close to rank with confidence. DFT often gives a metal weak moments that the real one lacks, so this one's may not be real."]}, "run_times": {"this_property": ["r²SCAN single point with band energies, 5 runs (11 atoms, 432 k-points, spin-polarised): from 36 s (bands at 262 k-points) to 1.8 min (bands at 94 k-points) on 16 vCPUs, summing to 5.3 min.", "BoltzTraP2, band interpolation and Boltzmann transport, 3 runs (11 atoms, 15 bands): from 3 s (94 irreducible k-points) to 8 s (684 irreducible k-points) on 4 vCPUs (AMD EPYC), summing to 15 s.", "Together these used 86 vCPU-minutes."]}}